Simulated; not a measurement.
{"material": "AlN with La on 16.7% of the cation sites, with the dopants confined to every second basal plane, stress-free", "series": ["AlN with 8 La on cation sites, in a cell of 48 formula units, stress-free: the dopants' arrangement changes", "AlN with 8 X on cation sites, in a cell of 48 formula units, with the dopants confined to every second basal plane, stress-free: the element X changes", "AlN with n La on cation sites, in a cell of 48 formula units, with the dopants confined to every second basal plane, stress-free: the number n changes"], "method": "Plane-wave PAW DFT in our DFT code, with static nuclei, in a neutral periodic cell of 48 formula units, Al40La8N48. Structures were searched with the learned potential PET-MAD, which also proposed the steps, and relaxed on r²SCAN+rVV10's forces at the k-point (¼, ¼, ¼). Values in r²SCAN, PBEsol and LDA are each relaxed again in that functional, on its own lattice, and HSE06's are single points on the r²SCAN+rVV10 structures. Energies, gaps and charges are taken on four k-points that include Γ, after a search for lower electronic states, which also tries spin in the main method, and in the others if the gap is narrow. A gap is between the last filled and the first empty level there, a defect's included. The smooth cutoff is centred at 570 eV, or 510 eV in HSE06. The cell's size and c/a are free, and it keeps its hexagonal shape. Coordinations are Hoppe's effective ones, with their weighted bond lengths. The dopants' and vacancies' sites aren't searched again in the reversed state, so it can differ in energy. Uniform reversal is a climbing elastic band on which the columns of atoms along c are held in step. The atoms are otherwise free. A barrier is its top over the starting state. That top wasn't tested for a second unstable direction, so a lower way may lie beside it. The polarisation is half the charge that a reversal moves along c, by Berry phases. Those phases, and the images' and the reversed state's energies, are at (¼, ¼, ¼). The steepest slope is the field along c at which the band's own path would run downhill throughout. Nothing is relaxed in a field, so it only estimates the intrinsic coercive field. Real films switch by nuclei and moving walls, at lower fields. The free path holds no atoms, and its barrier depends on the cell's size. It was searched with PET-MAD, on which its way between the saddles rests. The other methods have only the saddle that is highest in the main one.", "known_errors": ["The checks against measurements give mean differences, for r²SCAN+rVV10 unless another method is named. Our marks were set beforehand. A value's is in brackets, and changes between compositions or stresses have to be within 50% of their size, with 80% going the right way.", "The polarisation, against the remanent one of AlScN, AlBN, AlYN, AlGdN, GaScN and ZnMgO films: 7% off on 15 values (mark 10%); the changes are 37% off; 6 of 6 go the right way. This met our marks.", "The steepest slope of a uniform reversal's energy against its polarisation, in stress-free cells, against alloy films' coercive fields: 4.0 times as large on 9 values (mark 50%). This missed our marks. In clamped AlScN it's 6 times. Films switch by nuclei and moving walls.", "That slope's relative changes, against those of coercive fields: the changes are 39% off; 12 of 14 go the right way. This met our marks.", "Barriers have no measured values. Other dopants weren't checked, nor the effects of vacancies.", "VASP's r²SCAN+rVV10 differs by 1% on 6 barriers (of 228 meV per formula unit on average).", "In undoped crystals, on 24 barriers (of 409 meV per formula unit on average), the differences from the RPA are 3% for r²SCAN+rVV10, 4% for r²SCAN, 8% for PBEsol, 4% for LDA and 2% for HSE06.", "The free path is searched twice, the second time harder, and the lower sound one is kept. ", "Our DFT code warns that the Berry phases' mesh is coarse, but 2×2×4 k-points changed 7 polarisations by 0.2% at most.", "Another quasi-random arrangement of the dopants changed 12 uniform barriers by 4% on average, and 19 meV per formula unit at most."], "starting_state": {"r²SCAN+rVV10": {"a_A": 3.242, "c_A": 5.227, "c_over_a": 1.612, "mean_u": 0.3805, "least_and_most_buckling_of_a_column_A": [0.17, 0.8], "volume_per_cation_site_A3": 23.79, "by_element": {"Al": {"coordination": 3.9, "bond_A": 1.919, "bader_charge_e": 2.48}, "La": {"coordination": 4.0, "bond_A": 2.307, "bader_charge_e": 1.77}, "N": {"coordination": 3.5, "bond_A": 1.927, "bader_charge_e": -2.36}}}, "gap_eV": {"r²SCAN+rVV10": 2.41, "HSE06": 3.19}}, "uniform_reversal": {"by the layered hexagonal structure": {"motion": "Each buckled layer flattens, and buckles the other way.", "barrier_meV_per_formula_unit": {"r²SCAN+rVV10": 317.1, "r²SCAN": 314.2, "PBEsol": 267.6, "LDA": 275.1, "HSE06": 298.8}, "polarisation_uC_per_cm2": {"r²SCAN+rVV10": 122.2, "r²SCAN": 121.7, "PBEsol": 120.8, "LDA": 122.9}, "reversed_state's_energy_meV_per_formula_unit": {"r²SCAN+rVV10": 0.0, "r²SCAN": 0.0, "PBEsol": 0.0, "LDA": 0.0}, "no_field": "In r²SCAN+rVV10, r²SCAN, PBEsol and LDA the band takes another way, or is too irregular for one.", "r²SCAN+rVV10": {"anions'_mean_travel_against_the_cations_A": 1.249, "effective_charge_of_an_anion_over_that_travel_e": -2.91, "images": {"charge_switched_uC_per_cm2": [0.0, 2.6, 3.9, 5.7, 9.9, 18.3, 28.2, 39.3, 51.1, 65.5, 83.0, 99.1, 118.9, 122.7, 144.0, 155.1, 168.1, 181.9, 195.0, 206.2, 216.7, 226.7, 234.5, 238.5, 240.4, 241.8, 244.4], "energy_meV_per_formula_unit": [0.0, 20.1, 61.9, 97.4, 127.1, 163.8, 203.4, 239.8, 269.7, 294.3, 312.3, 317.2, 314.6, 311.9, 317.1, 315.3, 306.7, 290.0, 267.4, 238.8, 202.9, 162.9, 126.6, 97.1, 61.8, 19.5, 0.0], "largest_force_left_eV_per_A": 0.08}}, "top": {"r²SCAN+rVV10": {"a_A": 3.641, "c_A": 4.19, "c_over_a": 1.151, "mean_u": 0.4801, "least_and_most_buckling_of_a_column_A": [0.02, 0.11], "volume_per_cation_site_A3": 24.05, "by_element": {"Al": {"coordination": 4.1, "bond_A": 1.944, "bader_charge_e": 2.49}, "La": {"coordination": 4.6, "bond_A": 2.374, "bader_charge_e": 1.84}, "N": {"coordination": 3.7, "bond_A": 1.96, "bader_charge_e": -2.38}}}, "gap_eV": {"r²SCAN+rVV10": 1.44, "HSE06": 2.18}}}}, "lowest_free_path_found": {"search": "PET-MAD relaxed 10 paths, towards 1 reversed state. The one that was kept, by its r²SCAN+rVV10 top, began as the route by the layered hexagonal structure, taken by single columns. It has 19 high summits in PET-MAD, of which r²SCAN+rVV10 refined 2.", "barrier_meV_per_formula_unit": {"r²SCAN+rVV10": 59.1, "r²SCAN": 56.7, "PBEsol": 55.0, "LDA": 57.5, "HSE06": 55.8}, "PET-MAD": {"deepest_well_on_the_way_under_both_polar_states_meV_per_formula_unit": 6}, "r²SCAN+rVV10": {"barrier_eV_per_cell": 2.84, "barrier_over_the_lowest_uniform_one": 0.19, "columns_at_the_top": {"under a fifth of the way": 2, "on their way": 2, "over four fifths of the way": 20}}, "top": {"r²SCAN+rVV10": {"a_A": 3.252, "c_A": 5.259, "c_over_a": 1.617, "mean_u": 0.5917, "least_and_most_buckling_of_a_column_A": [-0.8, 0.78], "volume_per_cation_site_A3": 24.09, "by_element": {"Al": {"coordination": 3.9, "bond_A": 1.917, "bader_charge_e": 2.48}, "La": {"coordination": 4.0, "bond_A": 2.313, "bader_charge_e": 1.78}, "N": {"coordination": 3.4, "bond_A": 1.926, "bader_charge_e": -2.36}}}, "gap_eV": {"r²SCAN+rVV10": 2.19, "HSE06": 2.96}}}, "changes": {"from": "AlN with La on 16.7% of the cation sites, stress-free", "the barrier to uniform reversal by the layered hexagonal structure, in meV per formula unit": {"r²SCAN+rVV10": -15.0, "r²SCAN": -23.1, "PBEsol": -10.0, "LDA": -8.9, "HSE06": -25.9, "methods_agree_on_the_sign": "yes"}, "the barrier on the lowest free path found, in meV per formula unit": {"r²SCAN+rVV10": 15.0, "r²SCAN": 16.3, "PBEsol": 10.5, "LDA": 11.2, "HSE06": 15.7, "methods_agree_on_the_sign": "yes"}, "the polarisation that reverses by the layered hexagonal structure, in μC/cm²": {"r²SCAN+rVV10": -0.1, "r²SCAN": -0.2, "PBEsol": -0.3, "LDA": -0.2, "methods_agree_on_the_sign": "too close to tell"}}, "r²SCAN+rVV10_structure_at_the_top_by_the_layered_hexagonal_structure": {"cell_A": [[10.922, 0.0, 0.0], [0.0, 12.611, 0.0], [0.0, 0.0, 8.381]], "fractional_positions": {"Al": "0.9970 0.0245 0.9651; 0.1374 0.2566 0.9779; 0.9804 0.1794 0.2236; 0.1132 0.4015 0.2058; 0.9948 0.0333 0.4866; 0.1410 0.2646 0.4730; 0.9888 0.1870 0.7274; 0.1499 0.4134 0.7516; 0.9776 0.4876 0.9728; 0.0208 0.6227 0.2401; 0.1504 0.9899 0.2503; 0.9713 0.4844 0.4776; 0.0232 0.6235 0.7150; 0.1551 0.9904 0.7054; 0.2847 0.1933 0.2234; 0.5227 0.4195 0.2360; 0.4868 0.2730 0.4687; 0.3070 0.2013 0.7243; 0.5201 0.4142 0.7119; 0.3717 0.4990 0.9751; 0.5107 0.7212 0.9711; 0.3560 0.6406 0.2182; 0.6016 0.8511 0.2642; 0.5083 0.7145 0.4770; 0.3478 0.6399 0.7309; 0.5965 0.8536 0.6869; 0.8351 0.2580 0.9697; 0.6813 0.1843 0.2499; 0.8209 0.4098 0.2219; 0.7127 0.0255 0.4774; 0.8392 0.2594 0.4808; 0.6756 0.1796 0.7037; 0.8298 0.4108 0.7281; 0.6749 0.4910 0.9673; 0.6550 0.6386 0.2252; 0.8449 0.9353 0.2513; 0.6775 0.4888 0.4802; 0.8056 0.7283 0.4747; 0.6599 0.6424 0.7239; 0.8412 0.9355 0.7031", "La": "0.1705 0.7505 0.9717; 0.1745 0.7623 0.4701; 0.3536 0.9975 0.9690; 0.4980 0.2517 0.9808; 0.4000 0.0239 0.4738; 0.3122 0.4775 0.4710; 0.6664 0.0058 0.9763; 0.8277 0.7554 0.9757", "N": "0.9893 0.0256 0.2125; 0.1292 0.2535 0.2162; 0.9911 0.1829 0.4668; 0.1154 0.4103 0.4505; 0.9936 0.0352 0.7175; 0.1470 0.2644 0.7135; 0.9875 0.1806 0.9636; 0.1261 0.4083 0.9843; 0.9698 0.4876 0.2136; 0.1749 0.6715 0.2248; 0.9625 0.6460 0.4756; 0.1486 0.9585 0.4768; 0.9901 0.4799 0.7152; 0.1776 0.6795 0.7117; 0.9906 0.6361 0.9544; 0.1483 0.9465 0.9534; 0.3003 0.0465 0.2287; 0.5346 0.2643 0.2501; 0.3164 0.2328 0.4459; 0.5255 0.4186 0.4816; 0.3039 0.0554 0.7088; 0.5006 0.2463 0.6849; 0.2938 0.1994 0.9766; 0.5219 0.4289 0.9424; 0.3719 0.4870 0.1878; 0.5120 0.7212 0.2148; 0.3564 0.6581 0.4584; 0.5373 0.8639 0.4758; 0.3258 0.4782 0.7448; 0.5078 0.7082 0.7115; 0.3600 0.6493 0.9664; 0.5302 0.8657 0.9504; 0.6804 0.0073 0.2550; 0.8316 0.2569 0.2153; 0.6967 0.1731 0.4780; 0.8243 0.4098 0.4641; 0.6731 0.0042 0.6845; 0.8358 0.2608 0.7143; 0.6918 0.1848 0.9519; 0.8270 0.4118 0.9650; 0.6731 0.4887 0.2117; 0.7710 0.7877 0.2557; 0.6670 0.6369 0.4591; 0.8595 0.9478 0.4776; 0.6825 0.4922 0.7149; 0.7633 0.7809 0.6809; 0.6608 0.6397 0.9669; 0.8609 0.9375 0.9531"}}, "run_times": ["one route's r²SCAN+rVV10 relaxations and elastic bands in our DFT code, with starts and steps from PET-MAD (96 atoms): 2,717 s on 8 vCPUs (Intel Xeon).", "a search for paths with PET-MAD, and its r²SCAN+rVV10 saddles in our DFT code, 2 runs (96 atoms): 3,336 to 5,784 s each on 16 vCPUs (AMD EPYC, Intel Xeon).", "r²SCAN+rVV10 single points in our DFT code, with a search for lower electronic states and Bader charges (96 atoms): 1,133 s on 8 vCPUs (Intel Xeon).", "the phases, bands and saddle relaxed again in r²SCAN, in our DFT code, with steps from PET-MAD (96 atoms): 945 s on 8 vCPUs (Intel Xeon).", "r²SCAN single points in our DFT code, with a search for lower electronic states (96 atoms): 75 s on 8 vCPUs (Intel Xeon).", "the phases, bands and saddle relaxed again in PBEsol, in our DFT code, with steps from PET-MAD (96 atoms): 2,517 s on 8 vCPUs (Intel Xeon).", "PBEsol single points in our DFT code, with a search for lower electronic states (96 atoms): 57 s on 8 vCPUs (AMD EPYC 9755).", "the phases, bands and saddle relaxed again in LDA, in our DFT code, with steps from PET-MAD (96 atoms): 1,035 s on 8 vCPUs (Intel Xeon).", "LDA single points in our DFT code, with a search for lower electronic states (96 atoms): 140 s on 8 vCPUs (Intel Xeon).", "HSE06 single points in our DFT code, with a search for lower electronic states (96 atoms): 38 s on one H100.", "r²SCAN+rVV10 single points in our DFT code, with a search for lower electronic states and Berry phases (96 atoms): 969 s on 8 vCPUs (Intel Xeon).", "r²SCAN single points in our DFT code, with a search for lower electronic states and Berry phases (96 atoms): 553 s on 8 vCPUs (Intel Xeon).", "PBEsol single points in our DFT code, with a search for lower electronic states and Berry phases (96 atoms): 223 s on 8 vCPUs (AMD EPYC 9755).", "LDA single points in our DFT code, with a search for lower electronic states and Berry phases (96 atoms): 246 s on 8 vCPUs (Intel Xeon)."]}